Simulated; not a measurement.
{"formula": "NiPt3Ag2", "space_group": "P-3m1", "property": "Bader charges", "method": {"name": "r²SCAN, with Bader's analysis of the density", "program": "our DFT code", "known_error": "In our tests on over 100 crystals, our DFT code's and VASP's mean charges of an element differed by 0.01 e in the median, and by about 0.3 e at most, in perchlorates, where our DFT code's match a calculation with all the electrons."}, "notes": ["Sites are numbered by element in the order of the structure's list, and are given only where an element's atoms differ by 0.05 e or more.", "A Bader charge is not an oxidation state: in a salt it's usually smaller, and in an alloy it also counts how the atoms share the space.", "Our own script averages the atoms' charges, and gives any maximum of the density on a bond between two like atoms of a non-metal or metalloid to those atoms.", "Electrons between the atoms, as in an electride, count as an atom's unless the density has a maximum there.", "The values leave out spin–orbit coupling.", "The remaining notes are on the crystal's structure and ground state.", "r²SCAN can give a metal moments that are too large, or that the real one lacks, and can choose the wrong order."], "caution": "The crystal's structure or ground state is in some doubt; see the notes after the results.", "structure": {"cell": {"a": 2.775, "c": 13.675}, "sites": [["Ni", "1a", 0, 0, 0], ["Pt", "1b", 0, 0, 0.5], ["Pt", "2d", "1/3", "2/3", 0.1485], ["Ag", "2d", "1/3", "2/3", 0.6744]], "relaxed_in": "r²SCAN", "starting_structure": "a calculated one from the Open Quantum Materials Database"}, "values": {"mean_charges_e": {"Ni": 0.49, "Pt": -0.29, "Ag": 0.19}, "charges_of_unlike_sites_e": {"Pt1": -0.23, "Pt2": -0.33}, "mean_basin_volumes_Å3": {"Ni": 10.4, "Pt": 17.1, "Ag": 14.8}}, "ground_state": {"method": "r²SCAN", "program": "our DFT code", "energy_above_hull_meV_per_atom": 15, "magnetic_order": "ferromagnetic", "kind_of_order_is_decided_in_this_method": false}, "notes_on_the_results": {"notes": ["The remaining notes are on the crystal's structure and ground state.", "The magnetic order is undecided, since the lowest states are too close to rank with confidence."]}, "run_times": {"this_property": ["Our DFT code, r²SCAN single point with Bader charges (6 atoms, 1,200 k-points, spin-polarised): 85 s on 4 vCPUs (AMD EPYC)."]}}